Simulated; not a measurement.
{"formula": "Gd2(C3H2O6)3·6H2O", "space_group": "R32", "property": "Mössbauer parameters", "of": {"nucleus": "155Gd"}, "method": {"name": "r²SCAN+rVV10", "program": "dft", "known_error": "In our tests its isomer shifts missed 17 measured ones by 0.02 mm/s on average, of a range of 0.7."}, "notes": ["The parameters are for atoms at rest. Velocities are for the γ ray of 86.5 keV. The coupling is eQVzz, for the ground level's tabulated quadrupole moment Q of +1270 mb (Stone, IAEA, INDC(NDS)-0833, 2021).", "The isomer shift is against a source in SmPd₃, from the density at the nucleus by a straight line that is fitted to the measured shifts of 17 sites. Thirteen of those sites are in closely related silicides, and none is in an oxide. In our tests on three metals, Vzz was 0.4 to 1.6 times the measured one.", "Spin–orbit coupling is left out, which can move the gradients at and beside Gd. In our tests it moved some heavy elements' by next to nothing, and Bi's in Bi₂Se₃ by over half.", "The gradients are those of the magnetic state, whose order, uneven filling of the orbitals or slight distortion can give a site a gradient or an asymmetry that the structure's symmetry forbids.", "The remaining notes are on the crystal's structure and ground state.", "The gap in r²SCAN+rVV10 is typically 20 to 30% too narrow, by our tests.", "r²SCAN+rVV10 can choose the wrong magnetic order, or give one to a crystal that really has none."], "caution": "The crystal's structure or ground state is in some doubt; see the notes after the results.", "structure": {"cell": {"a": 9.603, "c": 20.414}, "sites": [["Gd", "6c", 0, 0, 0.2322], ["H", "18f", 0.0282, 0.835, 0.6447], ["H", "18f", 0.0707, 0.5646, 0.7907], ["H", "18f", 0.0868, 0.8424, 0.8704], ["C", "9d", 0.4648, 0, 0], ["C", "18f", 0.0221, 0.3785, 0.0604], ["O", "18f", 0.0133, 0.8317, 0.151], ["O", "18f", 0.0377, 0.2702, 0.7613], ["O", "18f", 0.058, 0.4903, 0.2641], ["O", "18f", 0.0541, 0.856, 0.3193]], "relaxed_in": "r²SCAN+rVV10", "starting_structure": "a measured one from the Crystallography Open Database"}, "values": {"sites": {"Gd": {"isomer_shift_mm_per_s": 0.59, "quadrupole_coupling_mm_per_s": -1.84, "Vzz_1e21_V_per_m2": -4.19, "asymmetry": 0, "Vzz_axis": "along c"}}}, "ground_state": {"method": "r²SCAN+rVV10", "program": "dft", "energy_above_hull_meV_per_atom": 65, "magnetic_order": "ferromagnetic", "kind_of_order_is_decided_in_this_method": false}, "notes_on_the_results": {"notes": ["No hyperfine field is given, since in our tests at Eu and Gd its contact part was 3 to 8 times the whole measured field.", "The remaining notes are on the crystal's structure and ground state.", "The magnetic order is undecided, since the lowest states are too close to rank with confidence.", "The gap depends on the order: in r²SCAN+rVV10 and on the same k-points, another state, with opposed spins and no net moment, has a gap that is 0.06 eV wider."]}, "run_times": {"this_property": ["r²SCAN+rVV10 single point with electric field gradients (53 atoms, 80 k-points, spin-polarised): 55 s on 16 vCPUs (AMD EPYC)."]}}